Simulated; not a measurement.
{"formula": "LiI", "space_group": "P6_3mc", "property": "band gap", "method": {"name": "HSE06, without phonons or spin–orbit coupling, but for the values that name the coupling", "program": "dft", "known_error": "In our tests on ten ionic halides to which it gave 4 to 6 eV, HSE06 was 1.1 to 2.6 eV narrower than the measured band gap."}, "notes": ["The change that spin–orbit coupling makes to the gap is from HSE06 made self-consistent with it."], "values": {"band_gap_eV": 5.48, "gap_type": "direct", "valence_top_at": "Γ", "conduction_bottom_at": "Γ", "least_direct_gap_eV": 5.48, "band_gap_with_spin_orbit_eV": 5.12, "least_direct_gap_with_spin_orbit_eV": 5.12}, "structure": {"cell": {"a": 4.503, "c": 7.311}, "sites": [["Li", "2b", "1/3", "2/3", 0], ["I", "2b", "1/3", "2/3", 0.377]], "relaxed_in": "r²SCAN+rVV10", "starting_structure": "a calculated one from the Materials Project"}, "measured": ["The measured optical gap is 6.12 eV, the lowest exciton, at an unstated temperature, taken here to be of the form with space group P6_3mc (quoted on the web site homepages.ucl.ac.uk).", "A measured optical gap includes the effect of vibrations, which usually narrow it, by as much as 1 eV in the widest gaps. The exciton's binding lowers it too, and only some calculations include that. It can lie above a calculated one where the gap is indirect or forbidden, or where it is read from a Tauc plot, which depends on the kind of transition that is assumed."], "ground_state": {"method": "r²SCAN+rVV10", "program": "dft", "energy_above_hull_meV_per_atom": 0, "band_gap_eV": 5.03, "band_gap_with_spin_orbit_eV": 4.71, "magnetic_order": "none"}, "run_times": {"this_property": ["HSE06 single point with band energies (4 atoms, 48 k-points, bands at 2 k-points): 7 s on 16 vCPUs (AMD EPYC).", "HSE06 single point (4 atoms, 48 k-points): 4 s on 16 vCPUs (AMD EPYC).", "HSE06+SOC single point (4 atoms, 48 k-points): 15 s on 16 vCPUs (AMD EPYC).", "Together these used 6.9 vCPU-minutes."]}}